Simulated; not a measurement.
{"formula": "MgFeRh4Zn2", "space_group": "P4/mmm", "property": "Bader charges", "method": {"name": "r²SCAN, with Bader's analysis of the density", "program": "our DFT code", "known_error": "In our tests on over 100 crystals, our DFT code's and VASP's mean charges of an element differed by 0.01 e in the median, and by about 0.3 e at most, in perchlorates, where our DFT code's match a calculation with all the electrons."}, "notes": ["Sites are numbered by element in the order of the structure's list, and are given only where an element's atoms differ by 0.05 e or more.", "A Bader charge is not an oxidation state: in a salt it's usually smaller, and in an alloy it also counts how the atoms share the space.", "Our own script averages the atoms' charges, and gives any maximum of the density on a bond between two like atoms of a non-metal or metalloid to those atoms.", "Electrons between the atoms, as in an electride, count as an atom's unless the density has a maximum there.", "The remaining notes are on the crystal's structure and ground state.", "r²SCAN puts the magnetic metals Cr, Fe and Co too low in energy beside many of their compounds, so one that has been made can seem unstable, most of all where that element is among its competing phases.", "r²SCAN can give a metal moments that are too large, or that the real one lacks, and can choose the wrong order."], "caution": "The crystal's structure or ground state is in some doubt; see the notes after the results.", "values": {"mean_charges_e": {"Mg": 1.6, "Fe": 0.74, "Rh": -0.76, "Zn": 0.36}, "charges_of_unlike_sites_e": {"Zn1": 0.42, "Zn2": 0.3}, "mean_basin_volumes_Å3": {"Mg": 4.9, "Fe": 10.1, "Rh": 17.9, "Zn": 11.0}}, "structure": {"cell": {"a": 4.252, "c": 6.005}, "sites": [["Mg", "1a", 0, 0, 0], ["Fe", "1d", 0.5, 0.5, 0.5], ["Rh", "4i", 0, 0.5, 0.2581], ["Zn", "1b", 0, 0, 0.5], ["Zn", "1c", 0.5, 0.5, 0]], "relaxed_in": "r²SCAN", "starting_structure": "a calculated one from the Open Quantum Materials Database"}, "ground_state": {"method": "r²SCAN", "program": "our DFT code", "energy_above_hull_meV_per_atom": 6, "magnetic_order": "antiferromagnetic"}, "notes_on_the_results": {"notes": ["The remaining notes are on the crystal's structure and ground state.", "In its magnetic order, a distortion shifts atoms by up to 0.02 Å, which is averaged out in the structure that is given."]}, "run_times": {"this_property": ["Our DFT code, r²SCAN single point with Bader charges (32 atoms, 192 k-points, spin-polarised): 89 s on 16 vCPUs (AMD EPYC)."]}}